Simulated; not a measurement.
{"formula": "Ni7Ir", "space_group": "Fm-3m", "property": "a calculation that gave no result", "of": {"calculation": "small strains"}, "method": {"name": "small strains, for the crystal as relaxed in r²SCAN", "program": "The DFT code for the ground state"}, "notes": ["The remaining notes are on the crystal's structure and ground state.", "r²SCAN can give a metal moments that are too large, or that the real one lacks, and can choose the wrong order."], "structure": {"cell": {"a": 7.093}, "sites": [["Ni", "4a", 0, 0, 0], ["Ni", "24d", 0, 0.25, 0.25], ["Ir", "4b", 0.5, 0.5, 0.5]], "relaxed_in": "r²SCAN", "starting_structure": "a calculated one from the Alexandria database"}, "ground_state": {"method": "r²SCAN", "program": "dft", "energy_above_hull_meV_per_atom": 16, "magnetic_order": "ferromagnetic"}, "notes_on_the_results": {"notes": ["A strained cell's electrons did not reach self-consistency."]}, "run_times": {"this_calculation": ["r²SCAN relaxation in a fixed cell for the elastic constants, with its SCF unconverged, 4 runs (8 atoms, 14×14×14 k-mesh, spin-polarised): 5.9 to 14 min each on 16 vCPUs (AMD EPYC), summing to 36 min."]}}